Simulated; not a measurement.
{"formula": "NaNd2OsO6", "space_group": "P2_1/c", "property": "surface energy and band edges", "of": {"face": "(0 0 1)", "terminations": ["O, with O at 0.12 Å and NaOs at 0.53 Å beneath it as cut", "O, with 2 Nd at 0.15 Å beneath it as cut"]}, "method": {"name": "r²SCAN on a slab", "program": "our DFT code"}, "notes": ["The cut breaks 18.3 Nd–O (2.38 to 2.90 Å), 3.1 Na–O (2.26 Å) and 3.1 Os–O (1.96 Å) bonds per nm², for the two new faces together.", "The slab's two sides differ, so its energy and stress are their means, and any pair of numbers is in the order of the terminations.", "The slab is bare and stoichiometric. A learned potential (PET-OMat) chose its cut.", "The values leave out spin–orbit coupling.", "The remaining notes are on the crystal's structure and ground state.", "Nd is calculated as trivalent, with its 4f electrons held in the core, so their moment and levels are left out. Its PAW file is pslibrary's, regenerated with an added f projector that was set by agreement with VASP.", "With spin–orbit coupling a gap in r²SCAN is usually too narrow, so it needn't be nearer the real one than the gap without.", "The ground state's values with spin–orbit coupling are our DFT code's without it, plus the changes that VASP finds in r²SCAN, since our DFT code can't add it with our PAW files that hold 4f electrons in the core.", "The magnetic orders were compared without spin–orbit coupling, which is strong on Os, and can change which is lowest.", "r²SCAN can choose the wrong magnetic order, or give one to a crystal that really has none."], "caution": "Some of these results are doubtful; see the notes after them.", "structure": {"cell": {"a": 5.52, "b": 5.935, "c": 9.6, "beta": 124.08}, "sites": [["Na", "2a", 0, 0, 0], ["Nd", "4e", 0.2259, 0.0716, 0.7471], ["Os", "2d", 0.5, 0, 0.5], ["O", "4e", 0.1564, 0.1742, 0.4486], ["O", "4e", 0.2678, 0.7189, 0.433], ["O", "4e", 0.3864, 0.0481, 0.2684]], "relaxed_in": "r²SCAN", "starting_structure": "a measured one from the Crystallography Open Database", "slab": {"atoms": 60, "thickness_A": 23.9, "surface_cell": {"a": 5.52, "b": 5.94, "gamma": 90.0}}}, "values": {"mean_surface_energy_J_per_m2": null, "ionisation_energy_eV": null, "electron_affinity_eV": null}, "ground_state": {"method": "r²SCAN", "program": "our DFT code", "energy_above_hull_meV_per_atom": 0, "magnetic_order_without_4f_moments": "antiferromagnetic"}, "notes_on_the_results": {"notes": ["As cut, the slab has an electric field inside, from a polar cut or from charge that passes between its sides, and it wasn't relaxed. Another termination of this face needn't have one. Such a field tilts a slab's levels, and makes its energy depend on its thickness. So its figures are unreliable, and none is given as a value.", "The remaining notes are on the crystal's structure and ground state.", "The ground state's band edges weren't searched for again with spin–orbit coupling, so its gap with that may be too wide.", "Without a U, the gap in r²SCAN of a compound with moments on an open d shell can be several times too narrow."], "on_the_method": {"known_error": "None applies, since it gives no value."}}, "run_times": {"this_property": ["The learned potential PET-OMat, first guess at the structure, which DFT may not use (20 atoms): 9 s on 4 vCPUs (AMD EPYC).", "The learned potential PET-OMat, screening and relaxations of candidate slabs, 4 runs: from 1.9 min (at most 96 atoms, 1 face) to 8.6 min (at most 96 atoms, 14 faces) on 16 vCPUs (AMD EPYC), summing to 18 min.", "Our DFT code, r²SCAN relaxation in a fixed cell, 8 runs (spin-polarised, cell with vacuum): from 66 s (40 atoms, 9 k-points, 6 steps) to 4.6 min (120 atoms, 6 k-points, 6 steps) on 16 vCPUs (Intel Xeon), summing to 18 min.", "Our DFT code, r²SCAN single point, 22 runs (spin-polarised): from 20 s (20 atoms, 4×4×4 k-mesh) to 20 min (60 atoms, 100 k-points, cell with vacuum) on 16 vCPUs (Intel Xeon), summing to 66 min.", "Our DFT code, r²SCAN single point (120 atoms, 50 k-points, spin-polarised, cell with vacuum): 42 min on 32 vCPUs (Intel Xeon).", "Our DFT code, r²SCAN single point with band energies, 5 runs (spin-polarised): from 9 s (20 atoms, 36 k-points, bands at 1 k-point) to 5.5 min (120 atoms, 12 k-points, bands at 17 k-points, cell with vacuum) on 16 vCPUs (Intel Xeon), summing to 18 min.", "Our DFT code, HSE06 single point with band energies (20 atoms, 36 k-points, bands at 5 k-points, spin-polarised): 8.7 min on 16 vCPUs (Intel Xeon).", "Our DFT code, HSE06 single point (80 atoms, 4 k-points, spin-polarised, cell with vacuum): 2.8 h on 32 vCPUs (Intel Xeon).", "Our DFT code, HSE06 single point, 3 runs (40 atoms, spin-polarised, cell with vacuum): from 26 min (6 k-points) to 41 min (9 k-points) on 16 vCPUs (Intel Xeon), summing to 95 min.", "Together these used 173 vCPU-hours.", "These runs were for 6 cuts of its faces together."]}}